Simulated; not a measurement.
{"formula": "Li4NiMoO6", "space_group": "C2", "property": "magnetic ground state among collinear orders", "method": {"name": "r²SCAN+U (U = 2.4 eV on Ni and 2.7 eV on Mo)", "program": "dft", "known_error": "On oxides and halides with a U in our tests, it told rightly whether a magnet has a net moment or is an antiferromagnet in 158 of 184, missed measured ordered moments by 0.3 μB on average, and gave an order to 10 of 11 that really have none. Its competing phases and elements may have used any of our builds. Put on one zero, their energies agreed within 0.13 meV per atom in nine of ten, but about one magnetic run in fifty ended in another state."}, "notes": ["The moments are spins alone, and a site's is that within a sphere whose radius is about 0.4 of its atom's shortest bond.", "A label such as O1 counts that element's sites, in the structure's order.", "In our tests on oxides of divalent Mn or Ni, the gap in r²SCAN with a U was mostly too narrow, by up to 1.8 eV."], "caution": "Some of these results are doubtful; see the notes after them.", "structure": {"cell": {"a": 5.081, "b": 8.781, "c": 5.069, "beta": 109.78}, "sites": [["Li", "2a", 0, 0, 0], ["Li", "2a", 0, 0.3196, 0], ["Li", "2a", 0, 0.6686, 0], ["Li", "2b", 0, 0.162, 0.5], ["Ni", "2b", 0, 0.8292, 0.5], ["Mo", "2b", 0, 0.4955, 0.5], ["O", "4c", 0.2294, 0.6529, 0.7354], ["O", "4c", 0.2324, 0.4938, 0.2711], ["O", "4c", 0.2372, 0.3424, 0.7345]], "relaxed_in": "r²SCAN+U (U = 2.4 eV on Ni and 2.7 eV on Mo)", "starting_structure": "a calculated one from the Open Quantum Materials Database"}, "values": {"magnetic_order": "ferromagnetic", "kind_of_order_is_decided_in_this_method": false, "net_moment_μB_per_formula_unit": 2.0, "magnetisation_T": 0.22, "site_moments_μB": {"Ni": 1.66, "O1": 0.04, "O2": 0.04, "O3": 0.04}, "list_of_orders": [{"order": "spins opposed in 1/4 of the Ni–Ni pairs at 5.07 Å and all at 5.84 Å", "energy_meV_per_magnetic_atom": -0.1}, {"order": "parallel spins", "energy_meV_per_magnetic_atom": 0}, {"order": "spins opposed in half of the Ni–Ni pairs at 5.07 Å and all at 5.84 Å", "energy_meV_per_magnetic_atom": 0.5}, {"order": "spins opposed in 3/4 of the Ni–Ni pairs at 5.07 Å and all at 5.84 Å", "energy_meV_per_magnetic_atom": 0.5}]}, "ground_state": {"method": "r²SCAN+U", "program": "dft", "energy_above_hull_meV_per_atom": 37}, "notes_on_the_results": {"notes": ["By their coarse meshes of k-points, the list's energies can be several meV off.", "The lowest orders that were compared lie within 1 meV per magnetic atom of each other, so in this method the crystal would order only below about 10 K, if at all, unless other pairs of spins couple more strongly.", "The magnetic order is undecided, since the lowest states are too close to rank with confidence. One of them has opposed spins and no net moment, and the values are for another.", "No state is clearly lower than this one, of those found from seven collinear starts. The list's distances and energies, per Ni, are from rougher runs with fewer k-points, on the structure relaxed from parallel spins. With the full k-points, and relaxed only where that promised a gain, the best other state lies 0.1 meV per Ni lower. That is so slight that parallel spins are shown by convention. The gap depends on the order: in r²SCAN+U and on the same k-points, another state, with opposed spins and no net moment, has a gap that is 0.19 eV wider. The list leaves out further states, from +0.6 up."]}}